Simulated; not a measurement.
{"material": "amorphous SiO₂/largely crystalline HfO₂ with an oxide layer of 50% Dy and 50% Ra", "family": "dipole layers between amorphous silica and largely crystalline hafnia", "design": {"dopant": "Dy", "codopant": "Ra", "share": 50}, "added_cations_1e14_per_cm2": {"Dy": 3.63, "Ra": 3.63}, "method": "Learned potentials made this structure. NEP89 quenched the two films, and PET-MAD relaxed them, and then, with every mass set to 25 u, melted the middle of the stack at 5000 K, held it at 3200 K for 4.5 ps, cooled it to 1400 K in 9 ps and then to 100 K, and relaxed it. r²SCAN in our DFT code at 500 eV (PAW, Γ point, dipole correction) then relaxed it for up to 12 steps, towards 0.12 eV/Å. Atoms tagged 0 stayed where the potentials put them, and those tagged 2 moved as one body. The undoped stacks' and crystalline oxides' values were calculated beforehand in our DFT code, with the same PAW files. A threshold shift is the vacuum step of a blank, which is the same stack with a layer of HfO₂, less this stack's. The learned potential is poor for open 4f shells, so it melted Y in place of Dy, and only the DFT relaxation tells the two apart. There Dy is trivalent, with its 4f electrons held in the core, so their levels are left out of the gap.", "check_against_measurements": "This method missed its check: for six elements, differences between mean shifts were 0.32 V off, where 0.25 was allowed and predicting no change gives 0.44. That supports a large change's direction, and not its size. The other quantities are unchecked. Measured with Dy alone, in other stacks: about −0.25 V from a 1 nm cap, of which an unknown share reached the interface (Van Elshocht et al., Journal of Vacuum Science and Technology B 27, 209, 2009). No measured shift was compared for Ra.", "limits": "There is no silicon channel, gate metal or fixed charge, and the layer was put at the interface by hand. The potentials have no explicit long-range electrostatics. PET-MAD's energies favour large dipoles more than r²SCAN's do, so it probably exaggerates differences between layers. The slab's free faces can set its gap. The melt's height is fixed by an assumed volume for each oxide, which the added thickness mostly repeats.", "note": "This is one small glass. Its step scatters from glass to glass by 0.6 to 1.2 V, depending on the layer, so only the mean of many is a prediction. A state's shares are as our DFT code divides it among the atoms, and another division would give other shares.", "caution": "Some of these results are doubtful; see the notes after them.", "zero_of_the_shifts": "The blank only adds HfO₂ to HfO₂, which should shift nothing, yet its vacuum step lies 0.26 ± 0.05 V from that of the stack with no layer, for an unknown cause. So the zero of these shifts is unsure by about that much, and those from the blank were mostly more negative than the measured ones.", "threshold_shift_of_all_cells_V": {"mean": -0.805, "standard_error": 0.084, "cells": 126, "mean_from_the_stack_with_no_layer": -0.534}, "r2SCAN": {"vacuum_step_hafnia_less_silica_eV": -0.101, "slab_gap_eV": 3.539, "highest_filled_state_shares": {"O": 0.94, "Si": 0.0, "Hf": 0.04, "Ra": 0.01, "Dy": 0.0}, "lowest_empty_state_shares": {"O": 0.62, "Si": 0.33, "Hf": 0.01, "Ra": 0.01, "Dy": 0.03}, "threshold_shift_V": -1.507, "largest_force_left_eV_per_angstrom": 0.119, "dopants": {"Dy": {"effective_coordination_number": 4.49, "oxygen_bond_angstrom": 2.22, "share_of_its_oxygens_on_Si": 0.5, "share_of_its_oxygens_on_Hf": 0.43}, "Ra": {"effective_coordination_number": 6.26, "oxygen_bond_angstrom": 2.804, "share_of_its_oxygens_on_Si": 0.09, "share_of_its_oxygens_on_Hf": 0.82}}, "Si_O_Si_bridges": 44, "oxygens_on_one_Si": 8, "O_O_bonds": 0}, "structure_from_the_learned_potentials": {"cell_angstrom": [10.5, 10.5, 29.0], "elements": "O O O Si O Si O Si O O O Si Si O Si O Si O O Si O O O Si Si O O O Si Si O Si O Si O Si O Si O Si O O Si O Si O O O O Si O O O O O O O O O O Si O Si O Si O O O O O Si O Hf Hf O Hf O O O O O O Hf O Hf Hf O Hf O Hf O O O O O Hf Hf Hf O O Hf O Hf O O O O Hf Hf O O O Hf O O O Hf O O Hf O O O Hf O O O O O O Hf O Hf O O O Hf O O Hf O O Hf O O O O Ra O O O O Ra Ra Ra Dy Dy O Dy O O Dy", "tags": "111010011010001111101001000000111001010101100100101101010011110010001110222112122122121111221112111212121121212122121122212221212111212212121221111111111111111111", "positions_angstrom": [[2.938, 5.627, 9.812], [3.143, 4.566, 12.308], [4.59, 0.348, 9.664], [3.048, 6.274, 8.319], [5.853, 6.929, 10.257], [3.704, 4.766, 5.853], [3.866, 1.414, 7.364], [5.127, 10.304, 11.08], [9.536, 9.528, 9.759], [5.513, 8.206, 5.239], [6.969, 5.412, 11.936], [8.765, 9.824, 6.171], [5.03, 0.634, 8.18], [2.208, 0.648, 5.415], [4.554, 0.761, 13.799], [6.773, 10.017, 11.069], [5.727, 7.62, 8.773], [8.142, 7.86, 11.298], [8.495, 1.554, 9.726], [8.962, 6.721, 6.362], [4.599, 9.617, 14.093], [8.94, 5.704, 7.642], [10.147, 10.12, 5.327], [5.75, 8.484, 14.246], [7.987, 1.631, 8.158], [7.657, 6.452, 5.392], [0.04, 3.918, 8.799], [5.44, 9.821, 7.289], [5.764, 9.775, 5.682], [8.961, 4.293, 8.439], [4.879, 0.918, 12.205], [7.949, 9.153, 10.196], [10.296, 2.802, 11.145], [3.611, 1.467, 5.763], [2.461, 5.691, 5.25], [6.728, 6.979, 11.619], [8.666, 0.412, 7.361], [8.782, 2.081, 11.257], [1.766, 6.825, 7.497], [0.619, 10.087, 9.011], [6.324, 6.992, 7.436], [7.794, 4.455, 9.61], [3.404, 4.354, 10.736], [6.371, 1.542, 8.231], [6.106, 6.777, 5.83], [1.926, 7.485, 11.902], [8.414, 3.063, 7.509], [5.112, 5.533, 5.427], [0.73, 1.213, 9.259], [1.471, 6.856, 5.888], [6.973, 8.732, 8.98], [1.72, 9.192, 9.799], [4.819, 0.511, 5.087], [5.974, 7.601, 12.901], [8.879, 8.308, 6.767], [5.094, 4.04, 10.527], [3.632, 4.993, 7.474], [3.628, 3.132, 5.441], [3.046, 1.241, 14.162], [9.059, 1.103, 12.508], [2.419, 8.885, 11.276], [1.574, 9.953, 12.179], [1.202, 9.896, 5.833], [1.726, 8.403, 5.354], [6.716, 4.191, 10.842], [1.096, 9.805, 7.438], [4.09, 7.516, 8.517], [7.354, 10.024, 5.355], [7.425, 2.935, 11.625], [2.313, 3.171, 10.195], [0.776, 2.786, 9.799], [10.402, 6.494, 5.621], [4.218, 9.424, 23.479], [9.475, 9.42, 23.491], [5.365, 0.671, 23.913], [5.615, 9.242, 19.737], [2.116, 4.456, 20.163], [0.439, 2.419, 22.095], [8.309, 3.079, 15.428], [5.691, 5.923, 22.094], [5.361, 4.174, 23.908], [2.546, 6.134, 18.403], [4.214, 5.921, 23.479], [8.221, 2.42, 21.908], [7.756, 1.108, 18.528], [1.556, 0.671, 22.377], [1.519, 7.592, 20.351], [4.015, 7.306, 17.249], [6.386, 0.724, 20.191], [2.206, 4.414, 17.317], [0.442, 9.421, 22.096], [8.216, 5.923, 21.908], [7.941, 0.208, 16.701], [1.306, 3.976, 15.496], [8.083, 7.184, 16.919], [1.551, 7.67, 22.373], [7.095, 8.795, 16.747], [4.79, 2.268, 19.566], [0.373, 9.427, 18.8], [2.925, 0.676, 23.852], [10.058, 3.127, 16.398], [0.118, 7.666, 23.906], [3.87, 5.72, 19.975], [5.361, 7.672, 23.91], [6.181, 2.33, 18.165], [9.242, 0.787, 19.92], [8.179, 0.672, 23.87], [2.297, 9.354, 19.604], [4.216, 2.421, 23.481], [0.259, 5.164, 17.686], [2.964, 5.918, 21.89], [5.103, 5.984, 18.233], [1.552, 4.169, 22.374], [2.97, 9.432, 21.892], [7.152, 9.212, 14.67], [5.696, 9.424, 22.1], [0.095, 2.286, 19.692], [10.167, 9.687, 14.162], [2.922, 4.173, 23.848], [9.473, 2.417, 23.491], [0.436, 5.918, 22.091], [6.71, 7.713, 20.364], [8.176, 7.672, 23.865], [6.806, 4.172, 22.39], [0.118, 4.168, 23.909], [5.133, 4.148, 20.255], [2.969, 2.419, 21.89], [3.964, 0.254, 19.362], [2.922, 7.673, 23.842], [7.718, 9.437, 18.777], [9.329, 9.128, 19.976], [2.639, 8.787, 17.599], [9.47, 5.918, 23.49], [3.199, 5.821, 15.92], [8.175, 4.171, 23.864], [8.225, 9.429, 21.909], [0.572, 5.799, 19.641], [0.122, 0.668, 23.912], [10.042, 4.16, 20.192], [6.811, 0.673, 22.394], [3.68, 3.139, 17.992], [5.695, 2.422, 22.101], [6.806, 7.672, 22.391], [4.034, 7.925, 19.793], [9.534, 7.165, 19.635], [5.411, 7.586, 15.562], [1.486, 0.764, 20.276], [0.043, 7.92, 16.424], [1.075, 2.605, 17.89], [10.458, 1.48, 15.413], [5.752, 1.474, 14.632], [0.334, 6.698, 14.075], [5.917, 3.947, 15.583], [7.634, 5.51, 19.014], [2.802, 0.832, 16.796], [0.825, 0.946, 13.453], [8.213, 0.857, 14.635], [9.05, 2.617, 18.149], [2.075, 5.506, 13.963], [4.056, 9.075, 11.29], [5.373, 8.938, 17.726], [10.447, 8.209, 12.66]]}, "structure_after_r2SCAN": {"cell_angstrom": [10.5, 10.5, 29.0], "elements": "O O O Si O Si O Si O O O Si Si O Si O Si O O Si O O O Si Si O O O Si Si O Si O Si O Si O Si O Si O O Si O Si O O O O Si O O O O O O O O O O Si O Si O Si O O O O O Si O Hf Hf O Hf O O O O O O Hf O Hf Hf O Hf O Hf O O O O O Hf Hf Hf O O Hf O Hf O O O O Hf Hf O O O Hf O O O Hf O O Hf O O O Hf O O O O O O Hf O Hf O O O Hf O O Hf O O Hf O O O O Ra O O O O Ra Ra Ra Dy Dy O Dy O O Dy", "tags": "111010011010001111101001000000111001010101100100101101010011110010001110222112122122121111221112111212121121212122121122212221212111212212121221111111111111111111", "positions_angstrom": [[2.913, 5.634, 9.795], [3.126, 4.623, 12.251], [4.532, 0.36, 9.628], [3.048, 6.274, 8.319], [5.859, 6.943, 10.224], [3.704, 4.766, 5.853], [3.866, 1.414, 7.364], [5.115, 10.382, 11.05], [9.528, 9.562, 9.718], [5.513, 8.206, 5.239], [6.98, 5.476, 11.906], [8.765, 9.824, 6.171], [5.03, 0.634, 8.18], [2.208, 0.648, 5.415], [4.458, 0.998, 13.652], [6.76, 10.097, 10.988], [5.727, 7.641, 8.765], [8.124, 7.923, 11.25], [8.497, 1.567, 9.704], [8.962, 6.721, 6.362], [4.534, 9.85, 13.926], [8.94, 5.704, 7.642], [10.147, 10.12, 5.327], [5.724, 8.75, 14.074], [7.987, 1.631, 8.158], [7.657, 6.452, 5.392], [0.04, 3.918, 8.799], [5.44, 9.821, 7.289], [5.764, 9.775, 5.682], [8.961, 4.293, 8.439], [4.892, 1.094, 12.07], [7.936, 9.2, 10.165], [10.307, 2.772, 11.131], [3.611, 1.467, 5.763], [2.461, 5.691, 5.25], [6.723, 7.039, 11.591], [8.666, 0.412, 7.361], [8.78, 2.077, 11.231], [1.766, 6.825, 7.497], [0.624, 10.074, 9.022], [6.324, 6.992, 7.436], [7.805, 4.471, 9.605], [3.412, 4.36, 10.712], [6.371, 1.542, 8.231], [6.106, 6.777, 5.83], [1.97, 7.642, 12.021], [8.414, 3.063, 7.509], [5.112, 5.533, 5.427], [0.747, 1.208, 9.232], [1.471, 6.856, 5.888], [6.969, 8.754, 8.947], [1.712, 9.107, 9.742], [4.819, 0.511, 5.087], [5.948, 7.752, 12.796], [8.879, 8.308, 6.767], [5.111, 4.069, 10.507], [3.632, 4.993, 7.474], [3.628, 3.132, 5.441], [2.934, 1.436, 13.927], [8.997, 1.049, 12.439], [2.413, 8.998, 11.261], [1.54, 10.166, 11.948], [1.202, 9.896, 5.833], [1.726, 8.403, 5.354], [6.728, 4.234, 10.848], [1.096, 9.805, 7.438], [4.09, 7.516, 8.517], [7.354, 10.024, 5.355], [7.458, 2.976, 11.622], [2.328, 3.172, 10.15], [0.792, 2.775, 9.787], [10.402, 6.494, 5.621], [4.131, 9.753, 23.182], [9.388, 9.748, 23.194], [5.278, 1.0, 23.616], [5.544, 9.578, 19.448], [2.031, 4.762, 19.877], [0.352, 2.748, 21.797], [8.112, 3.553, 15.263], [5.603, 6.252, 21.797], [5.274, 4.502, 23.611], [2.43, 6.446, 18.139], [4.127, 6.249, 23.181], [8.134, 2.748, 21.611], [7.673, 1.482, 18.29], [1.469, 1.0, 22.079], [1.446, 7.93, 20.06], [3.96, 7.65, 17.019], [6.29, 1.063, 19.914], [2.092, 4.715, 17.059], [0.354, 9.749, 21.799], [8.129, 6.251, 21.61], [7.784, 0.643, 16.45], [1.253, 4.242, 15.251], [8.077, 7.586, 16.69], [1.464, 7.998, 22.075], [7.078, 9.16, 16.504], [4.683, 2.598, 19.279], [0.303, 9.783, 18.508], [2.838, 1.004, 23.554], [9.911, 3.534, 16.141], [0.031, 7.994, 23.609], [3.786, 6.032, 19.689], [5.273, 8.0, 23.612], [6.156, 2.784, 17.985], [9.168, 1.12, 19.654], [8.092, 1.0, 23.572], [2.224, 9.687, 19.311], [4.128, 2.749, 23.184], [0.141, 5.45, 17.418], [2.877, 6.246, 21.592], [5.005, 6.25, 17.951], [1.465, 4.498, 22.076], [2.882, 9.76, 21.594], [7.091, 9.568, 14.415], [5.609, 9.752, 21.802], [0.01, 2.633, 19.421], [10.578, 9.758, 14.184], [2.834, 4.501, 23.55], [9.386, 2.745, 23.194], [0.349, 6.247, 21.794], [6.622, 8.045, 20.068], [8.088, 8.0, 23.567], [6.719, 4.5, 22.093], [0.031, 4.496, 23.611], [5.023, 4.462, 20.01], [2.881, 2.747, 21.593], [3.887, 0.586, 19.066], [2.835, 8.002, 23.544], [7.646, 9.81, 18.513], [9.264, 9.465, 19.681], [2.58, 9.11, 17.323], [9.383, 6.246, 23.193], [3.079, 6.182, 15.672], [8.088, 4.499, 23.567], [8.138, 9.757, 21.611], [0.474, 6.133, 19.375], [0.035, 0.997, 23.614], [9.957, 4.504, 19.936], [6.723, 1.001, 22.096], [3.606, 3.443, 17.674], [5.608, 2.75, 21.803], [6.718, 8.001, 22.094], [3.958, 8.238, 19.463], [9.474, 7.508, 19.328], [5.399, 7.852, 15.378], [1.401, 1.102, 19.985], [0.142, 8.071, 16.305], [0.961, 2.949, 17.626], [10.173, 1.884, 15.106], [5.572, 1.804, 14.503], [0.14, 6.774, 13.862], [5.618, 4.355, 15.699], [7.562, 5.8, 18.747], [2.514, 1.128, 16.54], [0.746, 1.099, 13.34], [7.897, 1.468, 14.475], [8.972, 2.977, 17.907], [2.005, 5.794, 13.742], [4.057, 9.153, 11.279], [5.331, 9.249, 17.459], [10.406, 8.392, 12.617]]}, "notes_on_the_results": {"known_limit": "Where our DFT code holds a lanthanide's 4f shell in the core, it uses pslibrary's PAW files with an added f projector. That projector was set by agreement with VASP, so a repeat in VASP isn't wholly independent. "}, "run_times": ["melt and quench of 2 cells with the learned potential PET-MAD, 64 runs (162 atoms): 3,016 to 5,166 s each on 4 vCPUs (AMD EPYC, Intel Xeon).", "r²SCAN relaxation in our DFT code, 126 runs (162 atoms): 286 to 3,027 s each on 16 vCPUs (AMD EPYC, Intel Xeon).", "HSE06 single point in our DFT code, 4 runs (162 atoms): 567 to 840 s each on 16 vCPUs (AMD EPYC)."]}